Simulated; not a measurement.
{"material": "Fm-3m Co₂FeAl(111) on P6₃/mmc Zn(0001)", "family": "joints between two conductors", "design": {"substrate": "Zn", "film": "Co2FeAl", "fit": 1}, "method": "One abrupt interface between two stoichiometric slabs in vacuum, at 0 K, with the film strained to the substrate. Each crystal was relaxed beforehand in r²SCAN+rVV10 in VASP. The learned potential PET-MAD ranked its faces and endings, and with D3 chose the arrangement, and but for a ferromagnet set the film's thinning and inner displacements and each slab's far face, which DFT holds as they are. r²SCAN+rVV10 in our DFT code (PAW, 480 eV, dipole correction) relaxed up to 6 Å on each side of the interface, and the same atoms of each slab alone, for up to three pairs of endings. The values are those of the pair with the highest work of separation less what its two cuts cost in the potential.", "check_against_measurements": {"summary": "The works were compared with published values for 30 pairs. The 6 pairs of solid elements, whose values rest on estimated surface energies, were 0.27 J/m² off (root mean square), but the 24 of a metal on a carbide, nitride or boride, mostly measured as liquid drops and then raised by 28% (the median by which the solid metals' calculated surface energies exceed their liquids' measured surface tensions), were 1.3 J/m² too high on average, and their differences hardly beat predicting none (1.15 against 1.26 J/m²). The work functions of 41 faces, nearly all of elements, were 0.31 eV off, and 0.11 eV too low on average. Works between other compounds, and the distance, are unchecked. About a fifth of the library was added after this comparison: most of its magnets, ordered alloys and semimetals, every crystal of over 24 atoms, and those with Pr, Nd or a noble gas.", "properties": {"work of separation": {"bar": "missed, with an error in a change of 1.18 J/m², against a bar of 0.45 and 1.44 for predicting no change", "least_change_taken_as_resolved": "1.45 J/m²"}, "contact potential": {"bar": "missed, with an error in a change of 0.41 eV, against a bar of 0.30 and 0.82 for predicting no change", "least_change_taken_as_resolved": "0.45 eV"}}}, "warnings": ["Nothing tests whether the two crystals would react, or whether this interface could be grown. Other faces, endings or oxygen contents can give very different values."], "caution": "Some of these results are doubtful; see the notes after them.", "substrate": {"formula": "Zn", "space_group": "P6_3/mmc", "lattice_lengths_A": [2.628, 2.628, 4.727], "face": "(0001)", "cells_in_the_ending": 1, "outer_planes_before_relaxing": "Zn, Zn at 2.4 Å", "bare_work_function_eV": 4.27}, "film": {"formula": "Co2FeAl", "space_group": "Fm-3m", "lattice_lengths_A": [5.644, 5.644, 5.644], "face": "(111)", "cells_in_the_ending": 1, "outer_planes_before_relaxing": "Co, Fe at 0.8 Å, Co at 1.6 Å, Al at 2.4 Å", "bare_work_function_eV": 4.06}, "fit": "3 cells of Co₂FeAl(111) on 7 of Zn(0001), with [1-21] along [5-4-10], in 41.9 Å² and 83 atoms; the film is strained by +0.6% and +0.6% in the plane and −0.6% along its normal", "values": {"work_of_separation_J_per_m2": 3.48, "shortest_distance_across_A": 2.38, "contact_potential_eV": -0.21}, "standard_errors": {}, "definitions": {"work_of_separation_J_per_m2": "The energy to part the interface into two relaxed slabs, with the film still strained.", "shortest_distance_across_A": "The shortest distance between an atom of the substrate and one of the film.", "contact_potential_eV": "The film's work function less the substrate's, on the bare faces that join."}, "search": ["the learned potential PET-MAD, with D3's dispersion, relaxed 48 placings of 3 pairs of endings, and has a work of separation of 4.12 J/m² for this one", "Zn ends, before relaxing and in one cell of its face, in Zn, Zn at 2.4 Å", "Co₂FeAl ends, before relaxing and in one cell of its face, in Co, Fe at 0.8 Å, Co at 1.6 Å, Al at 2.4 Å", "the potential has no spin, and was given Ni in place of Co and Cr in place of Fe", "in the search, ferromagnetic Co₂FeAl kept its bulk's structure throughout"], "other_endings": ["in the same DFT with Co₂FeAl ending in Fe, Co at 0.8 Å, Al at 1.6 Å, Co at 2.4 Å, which ranks 0.93 J/m² behind: contact potential +0.01 eV and work of separation 2.74 J/m²"], "bonding": "shortest distance across 2.38 Å (Co–Zn, the film's atom first); contacts within 1.17 times their covalent radii and 0.7 Å of both atoms' shortest: Co–Zn 40.6 per nm² at 2.38–2.67 Å, Fe–Zn 28.7 per nm² at 2.60–2.87 Å", "structure": {"cell_A": [[-1.314, 6.827, 0.0], [-5.256, -4.551, 0.0], [0.0, 0.0, 38.4]], "symbols": "Zn Zn Zn Zn Zn Zn Zn Zn Zn Zn Zn Zn Zn Zn Zn Zn Zn Zn Zn Zn Zn Zn Zn Zn Zn Zn Zn Zn Zn Zn Zn Zn Zn Zn Zn Al Co Fe Co Al Co Fe Co Al Co Fe Co Al Co Fe Co Al Co Fe Co Al Co Fe Co Al Co Fe Co Al Co Fe Co Al Co Fe Co Al Co Fe Co Al Co Fe Co Al Co Fe Co", "substrate_atoms": 35, "positions_from_the_learned_potential_A": [[-2.64, -1.52, 7.66], [-3.95, -0.76, 10.04], [-2.63, -1.52, 12.33], [-4.06, -0.71, 14.76], [-2.49, -0.98, 16.81], [-3.95, 0.76, 7.66], [-5.26, 1.52, 10.04], [-3.94, 0.76, 12.33], [-5.04, 1.6, 14.45], [-4.41, 0.13, 17.8], [-1.32, 0.76, 7.66], [-2.63, 1.52, 10.04], [-1.31, 0.76, 12.33], [-2.64, 1.52, 15.91], [-0.55, 0.68, 17.81], [-2.64, 3.03, 7.66], [-3.95, 3.79, 10.04], [-2.63, 3.03, 12.33], [-3.86, 3.88, 14.75], [-2.95, 3.75, 17.81], [-5.26, 3.03, 7.66], [-5.26, -3.04, 10.04], [-5.26, 3.03, 12.33], [-5.23, -3.14, 14.75], [-4.88, 2.66, 16.8], [-5.26, -1.52, 7.66], [-1.32, 3.79, 10.04], [-5.26, -1.52, 12.33], [-1.36, 3.56, 14.46], [-5.8, -1.66, 16.81], [-1.32, 5.31, 7.66], [-1.32, -0.76, 10.04], [-1.31, 5.31, 12.33], [-1.49, -0.6, 14.46], [-1.31, 5.32, 16.25], [-1.32, 5.31, 30.74], [-3.07, 3.79, 29.93], [-2.2, -0.76, 29.12], [-1.32, 5.31, 28.31], [-3.07, 3.79, 27.5], [-2.2, -0.76, 26.69], [-1.32, 5.31, 25.88], [-3.07, 3.79, 25.07], [-2.2, -0.76, 24.27], [-1.32, 5.31, 23.46], [-3.07, 3.79, 22.65], [-2.2, -0.76, 21.84], [-1.32, 5.31, 21.03], [-3.07, 3.79, 20.22], [-2.2, -0.76, 19.41], [-1.32, 5.31, 18.6], [-2.64, 1.52, 30.74], [-4.39, -0.0, 29.93], [-4.83, 2.28, 29.12], [-2.64, 1.52, 28.31], [-4.39, -0.0, 27.5], [-4.83, 2.28, 26.69], [-2.64, 1.52, 25.88], [-4.39, -0.0, 25.07], [-4.83, 2.28, 24.27], [-2.64, 1.52, 23.46], [-4.39, -0.0, 22.65], [-4.83, 2.28, 21.84], [-2.64, 1.52, 21.03], [-4.39, -0.0, 20.22], [-4.83, 2.28, 19.41], [-2.64, 1.52, 18.6], [-3.95, -2.28, 30.74], [-0.45, 0.76, 29.93], [-0.88, 3.03, 29.12], [-3.95, -2.28, 28.31], [-0.45, 0.76, 27.5], [-0.88, 3.03, 26.69], [-3.95, -2.28, 25.88], [-0.45, 0.76, 25.07], [-0.88, 3.03, 24.27], [-3.95, -2.28, 23.46], [-0.45, 0.76, 22.65], [-0.88, 3.03, 21.84], [-3.95, -2.28, 21.03], [-0.45, 0.76, 20.22], [-0.88, 3.03, 19.41], [-3.95, -2.28, 18.6]], "relaxed_positions_A": [[-2.64, -1.52, 7.66], [-3.95, -0.76, 10.04], [-2.63, -1.52, 12.33], [-4.01, -0.72, 14.76], [-2.43, -0.91, 16.88], [-3.95, 0.76, 7.66], [-5.26, 1.52, 10.04], [-3.94, 0.76, 12.33], [-5.07, 1.57, 14.47], [-4.42, 0.09, 17.84], [-1.32, 0.76, 7.66], [-2.63, 1.52, 10.04], [-1.31, 0.76, 12.33], [-2.63, 1.52, 15.9], [-0.5, 0.68, 17.85], [-2.64, 3.03, 7.66], [-3.95, 3.79, 10.04], [-2.63, 3.03, 12.33], [-3.88, 3.84, 14.77], [-2.97, 3.78, 17.84], [-5.26, 3.03, 7.66], [-5.26, -3.04, 10.04], [-5.26, 3.03, 12.33], [-5.24, -3.11, 14.75], [-4.84, 2.57, 16.87], [-5.26, -1.52, 7.66], [-1.32, 3.79, 10.04], [-5.26, -1.52, 12.33], [-1.36, 3.61, 14.47], [-5.87, -1.65, 16.87], [-1.32, 5.31, 7.66], [-1.32, -0.76, 10.04], [-1.31, 5.31, 12.33], [-1.44, -0.62, 14.48], [-1.31, 5.31, 16.31], [-1.32, 5.31, 30.81], [-3.07, 3.79, 30.0], [-2.19, -0.76, 29.19], [-1.32, 5.31, 28.38], [-3.07, 3.79, 27.57], [-2.19, -0.76, 26.76], [-1.32, 5.31, 25.95], [-3.07, 3.79, 25.14], [-2.19, -0.76, 24.33], [-1.32, 5.31, 23.52], [-3.07, 3.79, 22.7], [-2.2, -0.76, 21.88], [-1.32, 5.31, 21.1], [-3.07, 3.8, 20.27], [-2.21, -0.76, 19.47], [-1.32, 5.31, 18.69], [-2.63, 1.52, 30.81], [-4.38, 0.0, 30.0], [-4.82, 2.28, 29.19], [-2.63, 1.52, 28.38], [-4.38, 0.0, 27.57], [-4.82, 2.28, 26.76], [-2.63, 1.52, 25.95], [-4.38, 0.0, 25.14], [-4.82, 2.28, 24.33], [-2.63, 1.52, 23.51], [-4.38, 0.0, 22.71], [-4.82, 2.28, 21.88], [-2.63, 1.52, 21.06], [-4.39, -0.0, 20.27], [-4.82, 2.29, 19.47], [-2.63, 1.52, 18.57], [-3.95, -2.28, 30.81], [-0.44, 0.76, 30.0], [-0.88, 3.03, 29.19], [-3.95, -2.28, 28.38], [-0.44, 0.76, 27.57], [-0.88, 3.03, 26.76], [-3.95, -2.28, 25.95], [-0.44, 0.76, 25.14], [-0.88, 3.03, 24.33], [-3.95, -2.28, 23.51], [-0.44, 0.76, 22.71], [-0.88, 3.03, 21.88], [-3.94, -2.28, 21.06], [-0.44, 0.76, 20.27], [-0.87, 3.02, 19.46], [-3.94, -2.28, 18.58]], "largest_force_eV_per_A": 0.052}, "notes_on_the_results": {"known_limit": "Where a line on other endings gives only their values, their warnings weren't printed. Such an ending may have a field, charge in its bands, next to no gap or rearranged atoms, as about half of those in a test of junctions did. ", "warnings": ["The interface has rearranged, moving an atom of Zn in Zn by 1.2 Å. The work includes that, and another search could end elsewhere."]}, "run_times": ["structure search with the learned potential PET-MAD and D3 (83 atoms): 194 s on 16 vCPUs (AMD EPYC).", "r²SCAN+rVV10 relaxation of a slab in our DFT code, 5 runs (35 to 83 atoms): 17 to 2,492 s each on 16 vCPUs (AMD EPYC, Intel Xeon).", "r²SCAN+rVV10 single point of a slab in our DFT code, 2 runs (83 atoms): 209 to 479 s each on 60 vCPUs (AMD EPYC).", "r²SCAN+rVV10 single point of a slab in our DFT code, 3 runs (35 to 48 atoms): 35 to 319 s each on 16 vCPUs (AMD EPYC, Intel Xeon)."]}